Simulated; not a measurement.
{"formula": "Cs3TlCe2Se6", "space_group": "C2/m", "property": "electric field gradients and quadrupole couplings", "method": {"name": "r²SCAN+rVV10", "program": "dft", "known_error": "In our tests on 74 crystals, 83 quadrupole couplings of various elements lay typically 10% from the measured ones, and within 25% four times in five, though small ones can be far off."}, "notes": ["The gradients are for atoms at rest. Vzz is the tensor's principal value of largest size. A coupling is the size of eQVzz/h, for the isotope's tabulated quadrupole moment Q (Stone, IAEA, INDC(NDS)-0833, 2021). A site's number counts its element's sites in the structure's order.", "Spin–orbit coupling is left out, which can move the gradients at and beside Tl and Ce. In our tests it moved some heavy elements' by next to nothing, and Bi's in Bi₂Se₃ by over half.", "We haven't compared a gradient at Tl with measurement, so the known error doesn't cover it.", "The remaining notes are on the crystal's structure and ground state.", "r²SCAN leaves the 4f electron of trivalent Ce at the Fermi level, which can make an insulator a metal. A partly filled 4f shell has several states in r²SCAN, and a calculation can end in one that is up to 0.1 eV per atom above the lowest.", "Without spin–orbit coupling, a narrow gap in r²SCAN+rVV10 of a compound of Sb, Te, Hg or Tl can be too wide as well as too narrow."], "caution": "The crystal's structure or ground state is in some doubt; see the notes after the results.", "structure": {"cell": {"a": 7.678, "b": 13.214, "c": 8.556, "beta": 106.97}, "sites": [["Cs", "2a", 0, 0, 0], ["Cs", "4g", 0, 0.3498, 0], ["Tl", "2d", 0, 0.5, 0.5], ["Ce", "4h", 0, 0.1682, 0.5], ["Se", "4i", 0.1927, 0, 0.684], ["Se", "8j", 0.2491, 0.1858, 0.3059]], "relaxed_in": "r²SCAN+rVV10", "starting_structure": "a calculated one from the Alexandria database"}, "values": {"sites": {"Cs1": {"Vzz_1e21_V_per_m2": -14.0, "asymmetry": 0.3, "Vzz_axis": "along c", "isotope": "133Cs", "quadrupole_coupling_size_MHz": 1.16, "highest_NQR_line_MHz": 0.246}, "Cs2": {"Vzz_1e21_V_per_m2": -12.3, "asymmetry": 0.04, "Vzz_axis": "at 40° to its shortest bond (to Se)", "isotope": "133Cs", "quadrupole_coupling_size_MHz": 1.02, "highest_NQR_line_MHz": 0.218}, "Tl": {"Vzz_1e21_V_per_m2": 5.25, "asymmetry": 0.63}, "Ce": {"Vzz_1e21_V_per_m2": null}, "Se1": {"Vzz_1e21_V_per_m2": 2.63, "asymmetry": 0.33}, "Se2": {"Vzz_1e21_V_per_m2": 2.13, "asymmetry": 0.11}}}, "ground_state": {"method": "r²SCAN+rVV10", "program": "dft", "energy_above_hull_meV_per_atom": 30, "magnetic_order": "none"}, "notes_on_the_results": {"notes": ["In 10²¹ V/m², Vzz comes out as +3.32 (asymmetry 0.27) at Ce. That isn't given as a value, since the f shell may be partly filled, and this calculation can't be relied on for which of its orbitals are filled.", "The remaining notes are on the crystal's structure and ground state.", "Its Ce comes out tetravalent, with no moment, which is doubtful in a compound without N, O, F or Cl: in our tests Ce was trivalent in all 30 such compounds that had a gap and a measured structure, though most of their formulas ask for that. So the real crystal, if it exists, may have moments on Ce, and then a narrower gap or none, whatever the method's usual error."]}, "run_times": {"this_property": ["r²SCAN+rVV10 single point with electric field gradients (12 atoms, 100 k-points): 44 s on 16 vCPUs (AMD EPYC)."]}}